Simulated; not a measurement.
{"formula": "SrY2MnN4", "space_group": "Cmcm", "property": "plasma frequency and Fermi velocity", "method": {"name": "r²SCAN", "program": "The DFT code and BoltzTraP2 26.3.1", "known_error": "In our tests on 28 metals, its plasma frequencies missed the measured ones by 13% in the median and were mostly too high, most of all in the magnets Fe and FeSn, at 1.7 and 2.6 times the measured."}, "notes": ["BoltzTraP2 interpolated the bands from 420 irreducible k-points. The sums over the Fermi surface are at 300 K, without spin–orbit coupling. The plasma frequency is Drude's, unscreened. All electrons are taken to have one mean free path λ, which isn't calculated. Correlations that make electrons heavier are left out.", "These are the figures of the magnetic order that is given, and can change much with that order.", "The remaining notes are on the crystal's structure and ground state.", "r²SCAN can give a metal moments that are too large, or that the real one lacks, and can choose the wrong order."], "caution": "Some of these results are doubtful; see the notes after them.", "values": {"plasma_frequency_eV": 1.83, "rms_fermi_velocity_1e5_m_per_s": 4.16, "resistivity_times_mean_free_path_1e-16_ohm_m2": 63.3, "lowest_plasma_frequency_eV": 0.56, "highest_plasma_frequency_eV": 3.07, "resistivity_times_mean_free_path_along_best_axis_1e-16_ohm_m2": 23.2, "resistivity_times_mean_free_path_along_worst_axis_1e-16_ohm_m2": 521}, "structure": {"cell": {"a": 3.446, "b": 11.774, "c": 11.652}, "sites": [["Sr", "4c", 0, 0.098, 0.25], ["Y", "8f", 0, 0.3698, 0.0424], ["Mn", "4c", 0, 0.8252, 0.25], ["N", "4a", 0, 0, 0], ["N", "4c", 0, 0.3997, 0.25], ["N", "8f", 0, 0.2594, 0.6226]], "relaxed_in": "r²SCAN", "starting_structure": "a calculated one from the Alexandria database"}, "ground_state": {"method": "r²SCAN", "program": "dft", "energy_above_hull_meV_per_atom": 65, "magnetic_order": "antiferromagnetic"}, "notes_on_the_results": {"notes": ["The plasma frequency is 3.07 eV along a, 0.60 along c and 0.56 along b, with a root mean square of 1.83. On their own k-mesh, these sums have 0.11 states per eV and atom at the Fermi level.", "The resistivity times λ is 23.2 × 10⁻¹⁶ Ω m² along a, 432 along c and 521 along b, with a harmonic mean of 63.3.", "Its free electrons move almost only along one direction. Such a metal often opens a gap by a Peierls distortion, which needs a larger cell or less symmetry than the relaxation allows.", "The remaining notes are on the crystal's structure and ground state.", "Without a U, r²SCAN may turn an insulating nitride with moments into a metal: in our tests HSE06 opened a gap of over 0.3 eV in 12 of 40 such metals."]}, "run_times": {"this_property": ["r²SCAN single point with band energies, 5 runs (16 atoms, 450 k-points, spin-polarised): from 42 s (bands at 68 k-points) to 1.8 min (bands at 320 k-points) on 16 vCPUs (AMD EPYC), summing to 6.0 min.", "BoltzTraP2, band interpolation and Boltzmann transport, 3 runs (16 atoms, 6 bands): from 3 s (68 irreducible k-points) to 3 s (420 irreducible k-points) on 4 vCPUs (AMD EPYC), summing to 9 s.", "Together these used 96 vCPU-minutes."]}}